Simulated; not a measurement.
{"property": "migration barrier, by several methods", "host": "CdTe", "host_structure": "zinc-blende", "defect": "interstitial Na", "charge": 1, "unpaired_electrons": 0, "definition": "The highest point of the lowest path that was found on which the guest can travel without end in at least one direction, counted from the defect's lowest form (a form is a relaxed local minimum), at a fixed charge and spin. As for diffusion in equilibrium, the path needn't pass through that form, though a guest that starts there has to get out of it first. The guest may take a host atom's site while that atom stays beside it (within 3.3 Å for the lowest form, unless the path has a lower one, and about 4.7 Å on the way, or 0.3 Å more in the larger cell). It leaves out the energy to form the defect, and any trapping at others. That path is r²SCAN's, for travel in all three dimensions. Only this charge was tried. It needn't be the stable one at a given Fermi level.", "in_every_method": "The structures are r²SCAN's, in fixed supercells on the host's r²SCAN lattice, and the other methods' values are at those. A method shares the doubts of those that it builds on. There is no zero-point, thermal or spin–orbit term, and the two functionals have no added dispersion term. The values are for supercells with no spin polarisation, and a state with opposite moments on two parts of the defect can be lower. A charged cell has a uniform background, and no correction, which would nearly cancel in a barrier.", "check_against_measurements": "Only the two functionals were set against measurements of anything like this defect. The search can miss a lower form or path, which no later method would mend, and a measured barrier can include trapping or be along a harder direction.", "methods": [{"method": "r²SCAN", "program": "dft", "how": "Plane-wave PAW DFT, on the host's r²SCAN lattice, with the supercell fixed and all atoms free. Forms were relaxed from many starts and joined by climbing-image elastic bands, in r²SCAN at 420 eV, in 64 sites with 2×2×2 k-points. The search then went on from its low forms and hops in 128 sites with one mean-value k-point. In all it took 44 relaxations and 10 bands in r²SCAN. r²SCAN's barrier is from single points on the deciding structures, at 520 eV with 2×2×2 k-points. Those runs were made earlier, and aren't among the times below.", "known_error": "It missed 10 loosely measured barriers of interstitials, most in nitrides, by 0.43 eV on average (at worst 1.15 too low).", "barrier_eV": 0.59}, {"method": "HSE06", "program": "dft", "how": "r²SCAN's value, plus the change from r²SCAN to HSE06 in self-consistent single points, in 64 sites at 520 eV with 2×2×2 k-points.", "known_error": "With its own structures it did about as well as r²SCAN on those.", "barrier_eV": 0.58}, {"method": "RPA+ on r²SCAN's orbitals", "program": "dft", "how": "r²SCAN's value, plus the change from r²SCAN to exact exchange with random-phase correlation and a local short-range correction, evaluated once on r²SCAN's orbitals. That is for the whole cell of 64 sites at 500 eV, without the cores' correlation, at the one k-point (½, ½, 0).", "known_error": "It wasn't checked on this sort of defect, and was no nearer than r²SCAN to other guests' measured barriers. Another k-point moved its change by up to 0.24 eV in a test with a small gap, and by 0.03 or less in four others.", "barrier_eV": 0.58, "each_run_with_its_scf": ["72.8 minutes on 32 vCPUs, with 42 GiB", "65.0 minutes on 32 vCPUs, with 42 GiB"]}, {"method": "RPA+ on HSE06's orbitals", "program": "dft", "how": "HSE06's value, plus the change from HSE06 to exact exchange with random-phase correlation and a local short-range correction, evaluated once on HSE06's orbitals. That is for the whole cell of 64 sites at 500 eV, without the cores' correlation, at the one k-point (½, ½, 0).", "known_error": "It wasn't checked on this sort of defect, and was no nearer than r²SCAN to other guests' measured barriers. Other k-points moved its change by up to 0.05 eV in five hops in Si and Ge.", "barrier_eV": 0.58, "each_run_with_its_scf": ["94.2 minutes on 60 vCPUs, with 51 GiB", "127.7 minutes on 60 vCPUs, with 51 GiB"]}, {"method": "CCSD(T) embedded in RPA+", "program": "dft", "how": "The value in RPA+ on HSE06's orbitals, plus the change when coupled cluster with singles, doubles and perturbative triples replaces it for a region around the defect, in the same cell and at the same k-point. It keeps about 8 to 11 virtual natural orbitals for each occupied one, with an MP2 correction for more. The rest of the crystal stays in RPA+.", "known_error": "It wasn't checked on this sort of defect, and was no nearer than r²SCAN to other guests' measured barriers. A larger region or more virtual orbitals moved it by up to 0.03 eV in five simple closed-shell hops.", "why_null": "It wasn't run, since a region of whole shells, with all the nearest neighbours of the atoms that change, would have over about 48 occupied orbitals, the limit that was set for these machines' memory.", "barrier_eV": null}], "structures": {"about": "r²SCAN's places in the smaller cell, in Å, of the atoms near the change, at the minimum and then at the saddle, where like atoms are paired by nearness. The saddle needn't lie beside the minimum, so the arrows needn't show a single hop, and an atom's periodic image may be nearer to the guest than the place that is shown.", "unit_cell_ang": [[6.557, 0.0, 0.0], [0.0, 6.557, 0.0], [0.0, 0.0, 6.557]], "supercell_ang": [[0.0, 0.0, 13.115], [13.115, 0.0, 0.0], [0.0, 13.115, 0.0]], "atoms": ["Na 0.00 0.00 0.00 → 0.87 0.87 0.87", "Te 0.00 0.00 3.25 → -0.09 -0.09 3.36", "Te 0.00 3.25 -0.01 → -0.09 3.36 -0.09", "Te 3.25 0.00 0.00 → 3.36 -0.09 -0.09", "Cd 1.76 -1.77 1.77 → 1.75 -1.84 1.75", "Cd -1.76 1.78 1.77 → -1.84 1.75 1.75", "Cd 1.77 1.76 -1.78 → 1.75 1.75 -1.85", "Cd -1.78 -1.76 -1.76 → -1.62 -1.62 -1.62", "Te 0.00 -3.25 -0.01 → 0.02 -3.27 0.02", "Te -3.25 0.01 0.00 → -3.27 0.02 0.02", "Te 0.00 0.00 -3.25 → 0.02 0.02 -3.27"]}, "run_times": ["r²SCAN single point, in the DFT code, 2 runs (65 atoms): 53 s each on 16 vCPUs (AMD EPYC).", "HSE06 single point, in the DFT code, 2 runs (65 atoms): 344 to 422 s each on 16 vCPUs (AMD EPYC).", "RPA+ single point on r²SCAN's orbitals, in the DFT code, 2 runs (65 atoms): 3,903 to 4,370 s each on 32 vCPUs (AMD EPYC).", "RPA+ single point on HSE06's orbitals, in the DFT code, 2 runs (65 atoms): 5,655 to 7,665 s each on 60 vCPUs (Intel Xeon)."]}